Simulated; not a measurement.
{"formula": "NaTlFeCl5", "space_group": "C2/c", "property": "electric field gradients and quadrupole couplings", "method": {"name": "r²SCAN+U+rVV10 (U = 2.5 eV on Fe)", "program": "dft", "known_error": "In our tests on 74 crystals, none a known magnet or with a U, 83 quadrupole couplings lay typically 10% from the measured ones, but small ones can be far off, and in four salts with nearly degenerate d orbitals Fe's Mössbauer splittings were mostly 1.6 to 3 times too large."}, "notes": ["The gradients are for atoms at rest. Vzz is the tensor's principal value of largest size. A coupling is the size of eQVzz/h, for the isotope's tabulated quadrupole moment Q (Stone, IAEA, INDC(NDS)-0833, 2021). A site's number counts its element's sites in the structure's order.", "Spin–orbit coupling is left out, which can move the gradients at and beside Tl. In our tests it moved some heavy elements' by next to nothing, and Bi's in Bi₂Se₃ by over half.", "We haven't compared a gradient at Tl with measurement, so the known error doesn't cover it.", "The gradients are those of the magnetic state, whose order, uneven filling of the orbitals or slight distortion can give a site a gradient or an asymmetry that the structure's symmetry forbids. Where it makes a site's atoms differ, the largest is given. An NQR line leaves out the hyperfine field of that order, which would split it.", "The remaining notes are on the crystal's structure and ground state.", "In our tests on five chlorides and bromides, the gap in r²SCAN with a U was up to 1.5 eV too narrow.", "r²SCAN+U+rVV10 can choose the wrong magnetic order, or give one to a crystal that really has none."], "caution": "Some of these results are doubtful; see the notes after them.", "values": {"sites": {"Na": {"Vzz_1e21_V_per_m2": -2.15, "asymmetry": 0.06, "isotope": "23Na", "quadrupole_coupling_size_MHz": 5.4, "highest_NQR_line_MHz": 2.7}, "Tl": {"Vzz_1e21_V_per_m2": -22.4, "asymmetry": 0.44}, "Fe": {"Vzz_1e21_V_per_m2": -1.76, "asymmetry": 0.85}, "Cl1": {"Vzz_1e21_V_per_m2": 4.04, "asymmetry": 0.66, "Vzz_axis": "along b (towards a neighbouring Tl)", "isotope": "35Cl", "quadrupole_coupling_size_MHz": 7.98, "highest_NQR_line_MHz": 4.27}, "Cl2": {"Vzz_1e21_V_per_m2": 9.7, "asymmetry": 0.06, "Vzz_axis": "towards a neighbouring Fe", "isotope": "35Cl", "quadrupole_coupling_size_MHz": 19.2, "highest_NQR_line_MHz": 9.59}, "Cl3": {"Vzz_1e21_V_per_m2": 9.46, "asymmetry": 0.03, "Vzz_axis": "towards a neighbouring Fe", "isotope": "35Cl", "quadrupole_coupling_size_MHz": 18.7, "highest_NQR_line_MHz": 9.34}}}, "structure": {"cell": {"a": 9.02, "b": 12.102, "c": 9.146, "beta": 113.69}, "sites": [["Na", "4a", 0, 0, 0], ["Tl", "4e", 0, 0.3278, 0.25], ["Fe", "4e", 0, 0.6764, 0.25], ["Cl", "4e", 0, 0.0939, 0.25], ["Cl", "8f", 0.121, 0.2178, 0.6327], ["Cl", "8f", 0.1716, 0.4269, 0.9433]], "relaxed_in": "r²SCAN+U+rVV10 (U = 2.5 eV on Fe)", "starting_structure": "a calculated one from the Alexandria database"}, "ground_state": {"method": "r²SCAN+U+rVV10", "program": "dft", "energy_above_hull_meV_per_atom": 52, "magnetic_order": "antiferromagnetic"}, "notes_on_the_results": {"notes": ["By Löwdin's projections, Cl1's p orbital along the axis of Vzz holds 1.82 electrons, and the two across it 1.93 each on average; Cl2's p orbital along the axis of Vzz holds 1.74 electrons, and the two across it 1.89 each on average; Cl3's p orbital along the axis of Vzz holds 1.75 electrons, and the two across it 1.89 each on average. These counts move charge from anions to cations, so they compare only between sites with like neighbours, and to about 0.03 electron. In our tests an imbalance of under 0.2 electron followed the gradient poorly.", "Where the asymmetry is near 1, Vzz's sign and axis say little."]}, "run_times": {"this_property": ["r²SCAN+U+rVV10 single point with electric field gradients (32 atoms, 48 k-points, spin-polarised): 37 s on 16 vCPUs (AMD EPYC).", "r²SCAN+U+rVV10 single point (32 atoms, 48 k-points, spin-polarised): 2.4 min on 16 vCPUs (Intel Xeon).", "Together these used 49 vCPU-minutes."]}}